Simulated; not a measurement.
{"formula": "Pd3Bi", "space_group": "I4/mmm", "property": "plasma frequency and Fermi velocity", "method": {"name": "r²SCAN", "program": "The DFT code and BoltzTraP2 26.3.1", "known_error": "In our tests on 28 metals, its plasma frequencies missed the measured ones by 13% in the median and were mostly too high, most of all in the magnets Fe and FeSn, at 1.7 and 2.6 times the measured."}, "notes": ["BoltzTraP2 interpolated the bands from 278 irreducible k-points. The sums over the Fermi surface are at 300 K, without spin–orbit coupling. The plasma frequency is Drude's, unscreened. All electrons are taken to have one mean free path λ, which isn't calculated. Correlations that make electrons heavier are left out."], "caution": "The crystal's structure or ground state is in some doubt; see the notes after the results.", "values": {"plasma_frequency_eV": 4.8, "rms_fermi_velocity_1e5_m_per_s": 6.71, "resistivity_times_mean_free_path_1e-16_ohm_m2": 15.2, "lowest_plasma_frequency_eV": 4.25, "highest_plasma_frequency_eV": 5.74, "resistivity_times_mean_free_path_along_best_axis_1e-16_ohm_m2": 11.3, "resistivity_times_mean_free_path_along_worst_axis_1e-16_ohm_m2": 18.4}, "structure": {"cell": {"a": 4.115, "c": 8.173}, "sites": [["Pd", "2a", 0, 0, 0], ["Pd", "4d", 0, 0.5, 0.25], ["Bi", "2b", 0, 0, 0.5]], "relaxed_in": "r²SCAN", "starting_structure": "a calculated one from the Alexandria database"}, "ground_state": {"method": "r²SCAN", "program": "dft", "energy_above_hull_meV_per_atom": 10, "magnetic_order": "none"}, "notes_on_the_results": {"notes": ["The plasma frequency is 4.25 eV in the ab plane and 5.74 along c, with a root mean square of 4.80. On their own k-mesh, these sums have 0.34 states per eV and atom at the Fermi level.", "The resistivity times λ is 18.4 × 10⁻¹⁶ Ω m² in the ab plane and 11.3 along c, with a harmonic mean of 15.2.", "The remaining notes are on the crystal's structure and ground state.", "The crystal lies 10 meV per atom above another structure of this formula, one from the Materials Project in space group Pmma."]}, "run_times": {"this_property": ["r²SCAN single point with band energies, 3 runs (4 atoms, 600 k-points): from 9 s (bands at 105 k-points) to 19 s (bands at 320 k-points) on 4 vCPUs (Intel Xeon), summing to 44 s.", "BoltzTraP2, band interpolation and Boltzmann transport, 2 runs (4 atoms, 3 bands): 10 s (278 irreducible k-points) and 11 s (105 irreducible k-points) on 4 vCPUs (AMD EPYC).", "Together these used 4.3 vCPU-minutes."]}}